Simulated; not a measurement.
{"formula": "Sc3VC3", "space_group": "Cmcm", "property": "plasma frequency and Fermi velocity", "method": {"name": "r²SCAN", "program": "The DFT code and BoltzTraP2 26.3.1", "known_error": "In our tests on 28 metals, its plasma frequencies missed the measured ones by 13% in the median and were mostly too high, most of all in the magnets Fe and FeSn, at 1.7 and 2.6 times the measured."}, "notes": ["BoltzTraP2 interpolated the bands from 4400 irreducible k-points. The sums over the Fermi surface are at 300 K, without spin–orbit coupling. The plasma frequency is Drude's, unscreened. All electrons are taken to have one mean free path λ, which isn't calculated. Correlations that make electrons heavier are left out.", "These are the figures of the magnetic order that is given, and can change much with that order.", "The remaining notes are on the crystal's structure and ground state.", "r²SCAN can give a metal moments that are too large, or that the real one lacks, and can choose the wrong order."], "caution": "Some of these results are doubtful; see the notes after them.", "structure": {"cell": {"a": 8.481, "b": 9.69, "c": 4.696}, "sites": [["Sc", "4c", 0, 0.1108, 0.25], ["Sc", "8g", 0.2287, 0.3808, 0.25], ["V", "4c", 0, 0.682, 0.25], ["C", "4c", 0, 0.8748, 0.25], ["C", "8g", 0.2157, 0.621, 0.25]], "relaxed_in": "r²SCAN", "starting_structure": "a calculated one from the Alexandria database"}, "values": {"plasma_frequency_eV": 1.08, "rms_fermi_velocity_1e5_m_per_s": 2.83, "resistivity_times_mean_free_path_1e-16_ohm_m2": 134, "lowest_plasma_frequency_eV": 0.59, "highest_plasma_frequency_eV": 1.42, "resistivity_times_mean_free_path_along_best_axis_1e-16_ohm_m2": 79.5, "resistivity_times_mean_free_path_along_worst_axis_1e-16_ohm_m2": 377}, "ground_state": {"method": "r²SCAN", "program": "dft", "energy_above_hull_meV_per_atom": 63, "magnetic_order": "antiferromagnetic", "kind_of_order_is_decided_in_this_method": false}, "notes_on_the_results": {"notes": ["The plasma frequency is 1.42 eV along c, 1.05 along b and 0.59 along a, with a root mean square of 1.08. On their own k-mesh, these sums have 0.077 states per eV and atom at the Fermi level.", "The resistivity times λ is 79.5 × 10⁻¹⁶ Ω m² along c, 140 along b and 377 along a, with a harmonic mean of 134.", "In this method it has few carriers, whose number rests on a slight overlap of the bands, so these figures are only rough.", "The remaining notes are on the crystal's structure and ground state.", "The magnetic order is undecided, since the lowest states are too close to rank with confidence."]}, "run_times": {"this_property": ["r²SCAN single point with band energies, 24 runs (28 atoms, 256 k-points, spin-polarised): from 52 s (bands at 45 k-points) to 4.8 min (bands at 320 k-points) on 16 vCPUs, summing to 45 min.", "BoltzTraP2, band interpolation and Boltzmann transport, 5 runs (28 atoms): from 4 s (18 bands, 45 irreducible k-points) to 18 s (20 bands, 1,695 irreducible k-points) on 4 vCPUs (Intel Xeon), summing to 37 s.", "BoltzTraP2, band interpolation and Boltzmann transport (28 atoms, 20 bands, 4,400 irreducible k-points): 90 s on 32 vCPUs (AMD EPYC).", "Together these used 13 vCPU-hours."]}}